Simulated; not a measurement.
{"formula": "K3Ca2NpO6", "space_group": "C2/m", "property": "Mössbauer parameters", "of": {"nucleus": "237Np"}, "method": {"name": "r²SCAN", "program": "dft", "known_error": "In our tests its isomer shifts missed 6 measured ones by 6 mm/s on average, of a range of 92."}, "notes": ["The parameters are for atoms at rest. They are calculated with harder PAW data than usual. Velocities are for the γ ray of 59.54 keV. They are calculated without the U, on the structure and in the magnetic order that r²SCAN+U gave. The coupling is eQVzz, for the ground level's tabulated quadrupole moment Q of +3886 mb (Stone, IAEA, INDC(NDS)-0833, 2021).", "The isomer shift is against NpAl₂, from the density at the nucleus by a straight line that is fitted to the measured shifts of 6 sites. So few sites, of which only one is in a metal, make the known error itself unsure. The one of Np(VI) was missed by 16 mm/s when it was left out of the fit. We haven't compared this nucleus's calculated couplings with measured ones.", "Spin–orbit coupling is left out, which can move the gradients at and beside Np. In our tests it moved some heavy elements' by next to nothing, and Bi's in Bi₂Se₃ by over half.", "The gradients are those of the magnetic state, whose order, uneven filling of the orbitals or slight distortion can give a site a gradient or an asymmetry that the structure's symmetry forbids.", "The remaining notes are on the crystal's structure and ground state.", "The ground state's moments on neptunium are the spins alone, without the orbital moments that spin–orbit coupling brings. The real moments on neptunium, and their order, may be quite different, or they may vanish.", "With spin–orbit coupling a gap in r²SCAN+U is usually too narrow, so it needn't be nearer the real one than the gap without.", "r²SCAN+U can choose the wrong magnetic order, or give one to a crystal that really has none."], "caution": "The crystal's structure or ground state is in some doubt; see the notes after the results.", "structure": {"cell": {"a": 6.026, "b": 10.383, "c": 6.465, "beta": 107.84}, "sites": [["K", "2a", 0, 0, 0], ["K", "4g", 0, 0.3279, 0], ["Ca", "4h", 0, 0.1664, 0.5], ["Np", "2d", 0, 0.5, 0.5], ["O", "4i", 0.2571, 0, 0.6884], ["O", "8j", 0.2172, 0.3477, 0.689]], "relaxed_in": "r²SCAN+U (U = 1 eV on Np)", "starting_structure": "a calculated one from the Alexandria database"}, "values": {"sites": {"Np": {"isomer_shift_mm_per_s": -36, "quadrupole_coupling_mm_per_s": null}}}, "ground_state": {"method": "r²SCAN+U", "program": "dft", "energy_above_hull_meV_per_atom": 0, "magnetic_order": "ferromagnetic", "kind_of_order_is_decided_in_this_method": false}, "notes_on_the_results": {"notes": ["At Np the calculation gives a quadrupole coupling eQVzz of +52.67 mm/s, from Vzz = +26.9 at 55° to its shortest bond (to O) and η = 0.41, with Vzz in 10²¹ V/m².", "No quadrupole coupling is given as a value, since the f shell may be partly filled, and this calculation can't be relied on for which of its orbitals are filled.", "No hyperfine field is given, since at Np it usually comes mostly from the 5f electrons' orbital moment, which needs spin–orbit coupling.", "The remaining notes are on the crystal's structure and ground state.", "The magnetic order is undecided, since the lowest states are too close to rank with confidence.", "The electrons with a U may settle in several states, and this is the lowest that a search found in this cell."]}, "run_times": {"this_property": ["r²SCAN single point (12 atoms, 48 k-points, spin-polarised): 30 s on 4 vCPUs (Intel Xeon).", "r²SCAN single point (12 atoms, 192 k-points, spin-polarised): 27 s on 16 vCPUs (Intel Xeon).", "r²SCAN single point with electric field gradients (12 atoms, 192 k-points, spin-polarised, 800 eV cutoff): 31 s on 16 vCPUs (AMD EPYC).", "Together these used 17 vCPU-minutes."]}}